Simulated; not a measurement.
{"material": "amorphous SiO₂/largely crystalline HfO₂ with an oxide layer of 75% Ga and 25% Te", "family": "dipole layers between amorphous silica and largely crystalline hafnia", "design": {"dopant": "Te", "codopant": "Ga", "share": 75}, "added_cations_1e14_per_cm2": {"Ga": 5.44, "Te": 1.81}, "method": "Learned potentials made this structure. NEP89 quenched the two films, and PET-MAD relaxed them, and then, with every mass set to 25 u, melted the middle of the stack at 5000 K, held it at 3200 K for 4.5 ps, cooled it to 1400 K in 9 ps and then to 100 K, and relaxed it. r²SCAN at 500 eV (PAW, Γ point, dipole correction) then relaxed it for up to 12 steps, towards 0.12 eV/Å. Atoms tagged 0 stayed where the potentials put them, and those tagged 2 moved as one body. The undoped stacks' and crystalline oxides' values were calculated beforehand in the DFT code, with the same PAW files. A threshold shift is the vacuum step of a blank, which is the same stack with a layer of HfO₂, less this stack's.", "check_against_measurements": "This method missed its check: for six elements, differences between mean shifts were 0.32 V off, where 0.25 was allowed and predicting no change gives 0.44. That supports a large change's direction, and not its size. The other quantities are unchecked. No measured shift was compared for Ga. No measured shift was compared for Te.", "limits": "There is no silicon channel, gate metal or fixed charge, and the layer was put at the interface by hand. The potentials have no explicit long-range electrostatics. PET-MAD's energies favour large dipoles more than r²SCAN's do, so it probably exaggerates differences between layers. The slab's free faces can set its gap. The melt's height is fixed by an assumed volume for each oxide, which the added thickness mostly repeats.", "note": "This is one small glass. Its step scatters from glass to glass by 0.6 to 1.2 V, depending on the layer, so only the mean of many is a prediction. A state's shares are as the DFT code divides it among the atoms, and another division would give other shares.", "zero_of_the_shifts": "The blank only adds HfO₂ to HfO₂, which should shift nothing, yet its vacuum step lies 0.26 ± 0.05 V from that of the stack with no layer, for an unknown cause. So the zero of these shifts is unsure by about that much, and those from the blank were mostly more negative than the measured ones. This layer's mean shift is negative from the blank and positive from the stack with no layer, so the calculation doesn't show which way it moves a threshold.", "threshold_shift_of_all_cells_V": {"mean": -0.071, "standard_error": 0.067, "cells": 128, "mean_from_the_stack_with_no_layer": 0.193}, "r2SCAN": {"vacuum_step_hafnia_less_silica_eV": 0.248, "slab_gap_eV": 2.205, "highest_filled_state_shares": {"Si": 0.0, "O": 0.95, "Hf": 0.05, "Ga": 0.0, "Te": 0.0}, "lowest_empty_state_shares": {"Si": 0.54, "O": 0.46, "Hf": 0.0, "Ga": 0.0, "Te": 0.0}, "threshold_shift_V": -1.652, "largest_force_left_eV_per_angstrom": 0.051, "dopants": {"Ga": {"effective_coordination_number": 4.11, "oxygen_bond_angstrom": 1.858, "share_of_its_oxygens_on_Si": 0.36, "share_of_its_oxygens_on_Hf": 0.59}, "Te": {"effective_coordination_number": 3.31, "oxygen_bond_angstrom": 1.927, "share_of_its_oxygens_on_Si": 0.0, "share_of_its_oxygens_on_Hf": 0.86}}, "Si_O_Si_bridges": 43, "oxygens_on_one_Si": 9, "O_O_bonds": 0}, "structure_from_the_learned_potentials": {"cell_angstrom": [10.5, 10.5, 29.0], "elements": "Si O Si O O Si Si O Si O O O O Si O Si O O O O Si O Si O O Si Si Si O O O O Si O O Si O O O Si O O O Si O Si O O O O O O O Si Si O O O O O O O Si Si Si O Si O O Si O O O Hf O O O Hf Hf O Hf O O O O O O O O O O Hf O O O Hf O O O Hf O O O O O Hf O O O Hf O Hf O Hf Hf O Hf O O O O O Hf Hf O Hf Hf O O O Hf O Hf Hf O O Hf O O O Hf O Hf Hf O O Ga O O O Te Ga Ga O Ga O O Ga O Ga O O Te O O", "tags": "000011000110111111111010000111101010110101001101010011001110000000001100122111212212122122211111112122112221221221221211122211112212211221222111111111111111111111111", "positions_angstrom": [[4.75, 7.036, 8.674], [2.42, 5.132, 5.928], [0.911, 1.338, 6.193], [9.968, 1.146, 5.424], [7.778, 0.933, 12.195], [7.818, 6.172, 9.217], [4.015, 5.354, 6.306], [6.361, 6.863, 8.884], [9.177, 10.267, 5.857], [0.433, 8.885, 9.874], [5.201, 0.86, 11.793], [8.077, 5.046, 8.027], [1.444, 3.974, 12.499], [3.914, 0.756, 10.858], [7.908, 5.798, 10.79], [0.831, 8.236, 12.773], [2.882, 4.481, 10.419], [8.599, 6.314, 13.746], [4.45, 0.883, 9.329], [2.141, 7.675, 11.987], [1.587, 4.634, 9.472], [4.184, 5.686, 7.915], [3.573, 8.182, 11.403], [8.884, 2.545, 8.139], [4.571, 6.675, 5.518], [6.017, 2.934, 6.281], [1.333, 4.062, 6.522], [6.325, 0.73, 12.929], [10.012, 7.664, 11.882], [4.762, 7.783, 12.375], [3.322, 9.756, 11.05], [9.097, 10.41, 7.497], [0.019, 3.518, 11.808], [2.568, 8.235, 5.537], [2.878, 1.982, 11.144], [8.727, 3.839, 7.165], [8.274, 9.337, 10.715], [7.052, 1.067, 9.73], [7.56, 3.459, 6.076], [9.464, 8.301, 10.513], [10.188, 4.301, 6.528], [7.029, 4.183, 15.347], [1.618, 2.688, 5.687], [0.97, 7.788, 8.89], [1.36, 6.296, 9.185], [8.184, 0.476, 10.708], [4.386, 8.223, 7.614], [0.009, 1.952, 12.069], [6.209, 0.022, 7.533], [9.578, 0.858, 9.951], [0.701, 8.116, 7.355], [10.209, 9.089, 5.336], [0.259, 4.06, 10.224], [2.856, 3.527, 11.768], [6.171, 10.5, 5.903], [0.667, 1.459, 7.793], [9.081, 7.299, 9.24], [4.006, 3.734, 12.848], [3.862, 7.417, 9.965], [5.818, 1.536, 5.441], [7.659, 10.104, 5.327], [1.819, 3.884, 8.043], [4.148, 8.184, 5.991], [5.887, 1.155, 8.642], [1.2, 8.951, 6.051], [4.926, 4.071, 5.888], [9.696, 1.158, 8.383], [5.078, 9.391, 5.401], [9.15, 4.222, 12.349], [8.045, 5.423, 12.405], [1.77, 10.483, 6.063], [5.759, 2.565, 7.851], [6.023, 0.409, 16.68], [4.309, 2.444, 23.249], [0.308, 9.448, 21.66], [1.264, 6.294, 17.676], [4.47, 2.672, 15.9], [2.478, 8.224, 18.403], [6.974, 7.694, 22.146], [4.353, 4.068, 19.358], [4.311, 5.943, 23.248], [3.165, 0.695, 23.671], [8.26, 9.527, 18.536], [5.608, 7.693, 23.618], [9.695, 4.046, 19.161], [0.31, 5.946, 21.66], [5.559, 9.447, 21.662], [9.573, 7.394, 19.387], [0.356, 4.194, 23.615], [8.084, 2.444, 21.857], [8.087, 5.945, 21.855], [6.636, 2.401, 15.948], [4.19, 6.873, 18.635], [4.386, 1.465, 18.769], [6.23, 9.805, 13.682], [5.518, 5.762, 19.57], [9.547, 1.281, 19.238], [1.342, 0.639, 20.073], [8.415, 4.195, 23.668], [3.638, 3.048, 17.678], [5.556, 2.446, 21.662], [3.167, 7.696, 23.67], [2.994, 7.679, 16.41], [8.843, 9.074, 15.341], [0.305, 2.444, 21.658], [9.56, 2.444, 23.245], [3.164, 4.195, 23.673], [8.85, 6.623, 16.459], [5.606, 4.194, 23.618], [9.563, 9.444, 23.249], [6.805, 1.107, 19.857], [9.56, 5.944, 23.246], [0.358, 0.696, 23.617], [10.159, 9.779, 19.536], [1.724, 4.195, 22.145], [2.837, 9.446, 21.858], [5.676, 10.31, 18.534], [5.559, 5.944, 21.661], [3.534, 5.034, 16.953], [1.653, 7.476, 20.051], [1.594, 4.255, 20.069], [8.417, 0.697, 23.673], [4.311, 9.445, 23.247], [6.974, 0.695, 22.147], [6.791, 7.412, 19.948], [6.908, 9.465, 15.474], [7.922, 7.581, 18.309], [6.396, 2.901, 17.894], [2.834, 2.446, 21.86], [2.838, 5.944, 21.858], [8.142, 2.74, 18.932], [5.607, 0.696, 23.62], [1.723, 0.694, 22.143], [4.978, 6.801, 16.686], [6.492, 5.924, 17.736], [8.086, 9.445, 21.864], [1.725, 7.695, 22.144], [3.929, 9.475, 18.651], [8.416, 7.692, 23.672], [0.358, 7.696, 23.616], [6.973, 4.195, 22.144], [6.903, 4.095, 20.057], [0.395, 5.839, 19.484], [0.749, 2.472, 19.489], [8.69, 2.435, 16.934], [0.818, 9.336, 18.082], [5.29, 6.483, 13.499], [5.903, 1.891, 13.98], [7.953, 0.87, 15.163], [0.102, 1.708, 14.84], [2.231, 5.957, 15.909], [4.054, 2.383, 14.112], [9.598, 7.488, 14.963], [6.332, 7.236, 15.036], [7.614, 5.809, 15.346], [6.496, 5.295, 12.824], [4.076, 6.092, 14.831], [5.469, 2.598, 19.793], [0.677, 9.803, 12.918], [1.042, 1.059, 13.31], [0.738, 7.476, 14.228], [1.751, 2.612, 17.774], [9.609, 0.88, 16.143], [6.15, 8.488, 17.23], [2.756, 1.196, 13.841]]}, "structure_after_r2SCAN": {"cell_angstrom": [10.5, 10.5, 29.0], "elements": "Si O Si O O Si Si O Si O O O O Si O Si O O O O Si O Si O O Si Si Si O O O O Si O O Si O O O Si O O O Si O Si O O O O O O O Si Si O O O O O O O Si Si Si O Si O O Si O O O Hf O O O Hf Hf O Hf O O O O O O O O O O Hf O O O Hf O O O Hf O O O O O Hf O O O Hf O Hf O Hf Hf O Hf O O O O O Hf Hf O Hf Hf O O O Hf O Hf Hf O O Hf O O O Hf O Hf Hf O O Ga O O O Te Ga Ga O Ga O O Ga O Ga O O Te O O", "tags": "000011000110111111111010000111101010110101001101010011001110000000001100122111212212122122211111112122112221221221221211122211112212211221222111111111111111111111111", "positions_angstrom": [[4.75, 7.036, 8.674], [2.42, 5.132, 5.928], [0.911, 1.338, 6.193], [9.968, 1.146, 5.424], [7.794, 0.88, 12.176], [7.812, 6.158, 9.214], [4.015, 5.354, 6.306], [6.361, 6.863, 8.884], [9.177, 10.267, 5.857], [0.402, 8.883, 9.856], [5.234, 0.794, 11.745], [8.077, 5.046, 8.027], [1.443, 3.901, 12.477], [3.924, 0.695, 10.846], [7.921, 5.737, 10.763], [0.81, 8.143, 12.74], [2.887, 4.458, 10.424], [8.602, 6.129, 13.683], [4.455, 0.829, 9.31], [2.097, 7.604, 11.901], [1.592, 4.626, 9.478], [4.184, 5.686, 7.915], [3.561, 8.109, 11.412], [8.884, 2.545, 8.139], [4.571, 6.675, 5.518], [6.017, 2.934, 6.281], [1.333, 4.062, 6.522], [6.342, 0.613, 12.892], [9.978, 7.619, 11.843], [4.704, 7.623, 12.394], [3.345, 9.694, 11.066], [9.097, 10.41, 7.497], [0.033, 3.424, 11.772], [2.568, 8.235, 5.537], [2.903, 1.94, 11.093], [8.727, 3.839, 7.165], [8.249, 9.318, 10.662], [7.065, 1.081, 9.71], [7.56, 3.459, 6.076], [9.442, 8.281, 10.487], [10.188, 4.301, 6.528], [7.09, 3.954, 15.268], [1.618, 2.688, 5.687], [0.97, 7.788, 8.89], [1.335, 6.283, 9.176], [8.185, 0.455, 10.684], [4.386, 8.223, 7.614], [0.059, 1.856, 12.018], [6.209, 0.022, 7.533], [9.579, 0.839, 9.94], [0.701, 8.116, 7.355], [10.209, 9.089, 5.336], [0.275, 4.009, 10.205], [2.862, 3.466, 11.752], [6.171, 10.5, 5.903], [0.667, 1.459, 7.793], [9.053, 7.289, 9.218], [4.014, 3.663, 12.832], [3.856, 7.395, 9.952], [5.818, 1.536, 5.441], [7.659, 10.104, 5.327], [1.819, 3.884, 8.043], [4.148, 8.184, 5.991], [5.887, 1.155, 8.642], [1.2, 8.951, 6.051], [4.926, 4.071, 5.888], [9.696, 1.158, 8.383], [5.078, 9.391, 5.401], [9.124, 4.065, 12.264], [8.03, 5.272, 12.355], [1.77, 10.483, 6.063], [5.759, 2.565, 7.851], [6.056, 0.17, 16.589], [4.352, 2.135, 23.18], [0.352, 9.139, 21.592], [1.263, 6.009, 17.606], [4.512, 2.466, 15.875], [2.512, 7.966, 18.36], [7.018, 7.385, 22.078], [4.398, 3.787, 19.288], [4.354, 5.634, 23.179], [3.209, 0.386, 23.602], [8.31, 9.247, 18.449], [5.651, 7.384, 23.55], [9.733, 3.755, 19.122], [0.354, 5.637, 21.592], [5.602, 9.138, 21.594], [9.598, 7.082, 19.324], [0.399, 3.885, 23.547], [8.128, 2.135, 21.789], [8.13, 5.635, 21.787], [6.687, 2.185, 15.914], [4.216, 6.591, 18.573], [4.427, 1.202, 18.674], [6.251, 9.666, 13.588], [5.556, 5.482, 19.502], [9.585, 0.977, 19.165], [1.381, 0.329, 19.998], [8.458, 3.885, 23.6], [3.627, 2.787, 17.635], [5.599, 2.136, 21.593], [3.21, 7.386, 23.601], [2.988, 7.429, 16.368], [8.847, 8.864, 15.226], [0.349, 2.134, 21.589], [9.604, 2.134, 23.177], [3.208, 3.886, 23.605], [8.865, 6.414, 16.386], [5.65, 3.884, 23.549], [9.606, 9.134, 23.18], [6.839, 0.817, 19.785], [9.603, 5.634, 23.177], [0.402, 0.386, 23.549], [10.198, 9.482, 19.483], [1.767, 3.885, 22.076], [2.88, 9.136, 21.79], [5.704, 10.058, 18.45], [5.602, 5.635, 21.592], [3.489, 4.76, 16.907], [1.692, 7.175, 19.983], [1.643, 3.948, 19.989], [8.46, 0.387, 23.604], [4.354, 9.136, 23.179], [7.017, 0.385, 22.079], [6.832, 7.113, 19.877], [6.916, 9.24, 15.38], [7.965, 7.318, 18.245], [6.46, 2.633, 17.851], [2.877, 2.136, 21.791], [2.881, 5.634, 21.79], [8.193, 2.451, 18.899], [5.65, 0.387, 23.551], [1.766, 0.385, 22.075], [4.995, 6.587, 16.647], [6.502, 5.665, 17.638], [8.129, 9.136, 21.796], [1.769, 7.385, 22.076], [3.98, 9.19, 18.603], [8.46, 7.382, 23.604], [0.401, 7.387, 23.548], [7.016, 3.885, 22.076], [6.949, 3.809, 19.995], [0.433, 5.534, 19.437], [0.782, 2.162, 19.437], [8.759, 2.187, 16.883], [0.838, 9.038, 18.021], [5.26, 6.271, 13.459], [5.922, 1.76, 13.943], [7.989, 0.655, 15.095], [0.107, 1.581, 14.79], [2.225, 5.711, 15.881], [4.096, 2.29, 14.08], [9.605, 7.28, 14.896], [6.346, 7.03, 14.952], [7.611, 5.6, 15.299], [6.478, 5.125, 12.736], [4.101, 5.855, 14.819], [5.508, 2.318, 19.722], [0.69, 9.706, 12.913], [1.057, 0.96, 13.28], [0.738, 7.325, 14.151], [1.763, 2.285, 17.708], [9.644, 0.673, 16.057], [6.183, 8.249, 17.154], [2.784, 1.133, 13.744]]}, "run_times": ["melt and quench of 2 cells with the learned potential PET-MAD, 64 runs (165 atoms): 2,039 to 6,008 s each on 4 vCPUs (AMD EPYC, Intel Xeon).", "r²SCAN relaxation, 128 runs (165 atoms): 120 to 684 s each on 16 vCPUs (AMD EPYC, Intel Xeon).", "HSE06 single point, 4 runs (165 atoms): 611 to 783 s each on 16 vCPUs (AMD EPYC)."]}